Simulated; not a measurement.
{"formula": "SrHfAs2", "space_group": "R-3m", "property": "optical response and colour of a metal", "method": {"name": "r²SCAN", "program": "dft", "known_error": "In our tests on 21 metals, its reflectance near 633 nm missed the measured one by 4 percentage points in the median, but by 19 to 28 in copper, TiN and AuAl₂, and in an earlier test by 38 in VN."}, "notes": ["The spectrum is that of independent particles, without local fields or spin–orbit coupling. The free electrons' damping isn't calculated, but taken as 0.1 eV. The transitions between bands are smeared by 0.1 eV, and their lifetimes, which would smooth peaks and dips, are left out.", "A reflectance is a flat surface's at normal incidence, and the colour is that of its mirror reflection in daylight. They and ε are means over polarisations. The film is free-standing and has that mean ε, and the sunlight is AM1.5G. The sphere is far smaller than the wavelength, and a value for a range is a mean over photon energy. The dip is the lowest clear local minimum from 390 to 750 nm, and its place is only rough.", "The lowest plasmon is taken as the first energy at which ε₁ rises through zero with an ε₂ under 2, or under 5 if that zero is sharp. The strongest peak of energy loss can lie far higher. Over 8 eV ε₁ often grazes zero, so the plasmon can be many eV wide, and another zero could have counted. Its energy hasn't been tested against measurement."], "values": {"unscreened_plasma_energy_of_free_electrons_eV": 1.74, "least_unscreened_plasma_energy_over_polarisations_eV": 1.46, "polarisation_of_plasmon_and_onset": "across c", "lowest_plasmon_eV": 15.18, "interband_onset_eV": null, "reflectance_percent": {"450 nm": 28, "550 nm": 45, "633 nm": 45, "650 nm": 45}, "permittivity_at_633_nm": {"ε1": 4.5, "ε2": 15}, "dip_in_reflectance": {"wavelength_nm": 420, "reflectance_percent": 26}, "interband_ε2": {"0.5 eV": 1.3, "0.75 eV": 0.29, "1 eV": 3.1, "1.25 eV": 17, "1.5 eV": 20, "2 eV": 15, "3 eV": 5.5, "5 eV": 9.6}, "colour_CIELAB": {"L*": 72, "a*": -5, "b*": 18, "C*": 18}, "sunlight_absorbed_by_an_opaque_piece_percent": 59, "daylight_through_a_10_nm_film_percent": 36, "width_of_hyperbolic_range_eV": 0.0, "absorption_of_a_small_sphere_in_water_um2_per_um3": {"400 to 700 nm": 17, "700 to 1350 nm": 3.5}, "mean_interband_ε2_from_800_to_2500_nm": 8.2}, "structure": {"cell": {"a": 4.019, "c": 21.134}, "sites": [["Sr", "3a", 0, 0, 0], ["Hf", "3b", 0, 0, 0.5], ["As", "6c", 0, 0, 0.2368]], "relaxed_in": "r²SCAN", "starting_structure": "a calculated one from the Alexandria database"}, "ground_state": {"method": "r²SCAN", "program": "dft", "energy_above_hull_meV_per_atom": 0, "magnetic_order": "none"}, "notes_on_the_results": {"notes": ["The free electrons' plasma energy is 1.74 eV (1.9 across c and 1.5 along c). The plasmon is given for light polarised across c, where the crystal conducts best. That polarisation's ε₁ first rises through zero at 0.46 eV, but with an ε₂ of 5.7 that is too damped to count as a plasmon. The lowest zero that is sharp, or has little loss, is the plasmon at 15.18 eV.", "Up to 8 eV, the mean ε₂ of the transitions between bands has local peaks of 20 at 1.5 eV and 11 at 4.8 eV. For light polarised across c, the ε₂ of the transitions between bands is already over 1 at 0.3 eV, the lowest energy that is looked at, so no onset is given. But it falls under 1 higher up. Counting only energies below 5 eV, it stays there longest from 0.60 eV, and that stretch ends at 0.93 eV. A clear window, in which it stays under 1 just above the plasmon, is looked for only where the plasmon lies under 5 eV.", "At 633 nm, by axis, ε is 3.2 + 19i across c and 7.2 + 8.3i along c. Depending on the polarisation, it reflects 50% across c and 33% along c, a contrast of 17 points.", "Between 0.5 and 5 eV, a small sphere of it in water absorbs with its most prominent peak at 2.52 eV, where its cross-section for each volume is 24 μm² per μm³ and ε is −0.35 + 7.3i for the polarisation that absorbs most. By 5 eV that cross-section has risen further, to 40. The sphere's plasmon needs ε₁ near −3.5 and a small ε₂.", "From 5.40 eV to 6.00 eV, ε₁ is negative for one polarisation and positive for another, and that is the widest of several such stretches. But to count as hyperbolic it has to be larger in size than ε₂ in both, and no such range is 0.05 eV wide. Within that stretch it comes nearest at 5.68 eV, where ε is −1.2 + 9.1i across c and 1.4 + 7.8i along c."]}, "run_times": {"this_property": ["r²SCAN single point with independent-particle optics (4 atoms, 722 k-points, 38 empty bands): 35 min on 4 vCPUs (AMD EPYC)."]}}